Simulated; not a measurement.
{"series": "The Si adatom on Ru2Si (space group Pnma)", "what_changes": "the face", "about": "These values are gathered from the members' own records, and the series may have further members that aren't given here. A pair of members is compared in the methods that have both. The methods disagree on it if two put it in opposite orders, each by more than any stated margin, and it's otherwise too close to tell if one is within that margin. Signs are counted likewise. A percentage is null where the mean size is within the margin. Agreement between methods doesn't show that they're right.", "quantities": [{"quantity": "its migration barrier in the easiest direction, in eV", "methods_and_checks": ["Plane-wave DFT, on the structures of each member's meta-GGA, which began from a learned potential's search. PBEsol and RPBE are single points. A migration barrier is the highest saddle of the lowest route found on which the defect advances without end, over the lowest form that has the same atoms, which needn't lie on that route. The faces are bare and relaxed, and are ideal cuts unless a note says otherwise. A plane's energy here is the mean of an ideal cut's two sides, so a single face of another plane can be lower. This method missed its lab check. The main method differed from 11 measured barriers of a metal's own adatom, on faces of Al, Cu, Ir, Rh and W, by 22% on average (9 too high), and gave no value for 1 more. Our limit for passing is 20%. Vacancies, formation energies and compounds' faces are unchecked."], "members": [{"member": "(010)", "note": "Its cell has 120 sites. In r²SCAN the Si adatom on (010) forms for under 0.15 eV, so in equilibrium this face wouldn't stay as it was cut.", "r²SCAN": 0.61, "PBEsol": 0.58, "RPBE": 0.53}, {"member": "(100)"}]}]}